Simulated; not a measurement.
{"material": "amorphous Zr₀.₉Er₀.₁O₁.₉₅ on 4H-SiC", "family": "amorphous insulators on GaN and silicon carbide", "design": {"channel": "4H-SiC", "host": "Zr", "guest": "Er", "share": 0.1, "nitrogen": 0}, "what": "one cell of amorphous Zr₀.₉Er₀.₁O₁.₉₅", "formula": "Er4Zr31O68", "method": "Quenched from the melt with the learned potential PET-MAD, which also gave the vibrations, and relaxed with its cell in r²SCAN (our DFT code). The gap with vibrations is from one snapshot, so its difference from the gap at rest is noisy. A gap is at Γ. It passes over one filled level for every 20 anions, and up to as many empty ones that are spread over fewer than ten atoms. The optical permittivity is from r²SCAN in VASP.", "check_against_measurements": {"summary": "Barriers for holes were compared with 18 photoemission values from three groups, mostly of simple oxides on GaN. A change of insulator within one group's values was 0.63 eV off, against 1.03 eV for predicting no change, but among the metal oxides alone it was hardly better than predicting no change. Barriers for electrons failed the same check (1.6 eV off, no better than no change), and oxynitrides, the interface's own dipole and the other properties are unchecked.", "properties": {"barrier for holes": {"bar": "missed, with an error in a change of 0.63 eV, where 0.5 was allowed and predicting no change gives 1.03", "least_change_taken_as_resolved": "0.65 eV"}}, "failed": {"barrier for electrons": "an error in a change of 1.63 eV, against a bar of 0.50 and 1.60 for predicting no change"}}, "known_limit": "Against 12 measured cases on GaN and SiC, ten of this method's conduction edges were within about 0.8 eV, as often high as low. MgO's was about 3 eV too low, and that of an oxide of Al and Ti 1.5 eV too high. So a change in the barrier for electrons between insulators was no better than predicting none. Where our DFT code holds a lanthanide's 4f shell in the core, it uses pslibrary's PAW files with an added f projector. That projector was set by agreement with VASP, so a repeat in VASP isn't wholly independent.", "caveats": ["The learned potential treated Er as Y. DFT has Er with its 4f shell in the core, so the edges leave out any 4f levels.", "By our own rule, a cell is partly crystallised if its cations' strongest Bragg peak is over half a perfect crystal's. Glassy ones have 0.15 to 0.4 of it, and some lie between.", "The hybrid's gaps of these glasses can miss those of real films by about 2 eV either way. Silica's is 9.9 eV against a measured 8.9 (Afanas'ev and Stesmans, 2000), and MgO's barriers on GaN are 2.3 eV for holes and 0.1 for electrons, against a measured 1.2 and 2.8 (Supardan and colleagues, 2019)."], "quench_ps": 13.8, "partly_crystallised": true, "density_g_cm3": 5.611, "optical_permittivity_zz": 4.451, "gap_ev": {"r2scan": 4.126, "hse06": 5.197, "dielectric_dependent_pbe0": 5.725, "dielectric_dependent_pbe0_with_vibrations": 5.599}, "cations": {"Er": {"anions_around": 6.75, "median_bond_angstrom": 2.266}, "Zr": {"anions_around": 6.452, "median_bond_angstrom": 2.126}}, "largest_force_left_ev_angstrom": 0.073, "structure_from_learned_potential": {"lattice_angstrom": [[11.121, 0.0, 0.0], [0.0, 11.121, 0.0], [0.0, 0.0, 11.121]], "sites_fractional": [["O", 0.6742, 0.3733, 0.2201], ["Zr", 0.1616, 0.0288, 0.389], ["Zr", 0.2715, 0.8137, 0.5977], ["Zr", 0.1408, 0.0259, 0.0855], ["O", 0.165, 0.6585, 0.2364], ["O", 0.8153, 0.9818, 0.9447], ["O", 0.2308, 0.551, 0.7805], ["Zr", 0.752, 0.7781, 0.3772], ["Zr", 0.4213, 0.9302, 0.8805], ["Zr", 0.7233, 0.2927, 0.609], ["O", 0.5846, 0.8818, 0.016], ["O", 0.9153, 0.2202, 0.9823], ["Zr", 0.0734, 0.6865, 0.4031], ["Zr", 0.9185, 0.1102, 0.8433], ["O", 0.168, 0.3825, 0.9732], ["O", 0.4202, 0.7489, 0.6742], ["O", 0.5134, 0.5468, 0.2161], ["O", 0.4985, 0.5378, 0.7416], ["Zr", 0.4073, 0.1196, 0.5146], ["O", 0.3335, 0.091, 0.3322], ["Zr", 0.9172, 0.7593, 0.1192], ["Er", 0.074, 0.6659, 0.862], ["O", 0.159, 0.3681, 0.5967], ["O", 0.2461, 0.6776, 0.475], ["O", 0.158, 0.2418, 0.345], ["O", 0.4206, 0.4179, 0.9468], ["O", 0.2365, 0.1822, 0.1119], ["Zr", 0.7414, 0.8342, 0.8525], ["O", 0.4998, 0.5817, 0.4545], ["Zr", 0.3154, 0.2671, 0.2667], ["O", 0.9668, 0.3929, 0.1683], ["O", 0.4341, 0.2702, 0.4108], ["Zr", 0.6776, 0.9983, 0.5785], ["O", 0.7143, 0.4202, 0.9888], ["O", 0.0985, 0.0622, 0.9152], ["O", 0.2275, 0.1141, 0.5584], ["O", 0.7954, 0.9143, 0.6916], ["Zr", 0.9664, 0.8556, 0.6469], ["O", 0.8268, 0.9265, 0.4591], ["O", 0.6499, 0.3629, 0.4584], ["O", 0.7263, 0.6429, 0.235], ["O", 0.8905, 0.3384, 0.5519], ["Zr", 0.0547, 0.3206, 0.4692], ["O", 0.9925, 0.5117, 0.77], ["O", 0.7647, 0.7417, 0.0203], ["O", 0.8094, 0.9177, 0.2079], ["Er", 0.3464, 0.5985, 0.3214], ["O", 0.1304, 0.7866, 0.7106], ["O", 0.4487, 0.2858, 0.1343], ["Er", 0.6153, 0.2058, 0.327], ["O", 0.4075, 0.7577, 0.1968], ["O", 0.0017, 0.1261, 0.4526], ["Zr", 0.1752, 0.1011, 0.7376], ["O", 0.237, 0.9151, 0.2409], ["O", 0.2681, 0.249, 0.7975], ["O", 0.945, 0.7127, 0.5366], ["O", 0.2968, 0.948, 0.0219], ["O", 0.6719, 0.1721, 0.9988], ["O", 0.0314, 0.2361, 0.7634], ["Zr", 0.3235, 0.2641, 0.9715], ["O", 0.0163, 0.0202, 0.7001], ["O", 0.5539, 0.5966, 0.986], ["O", 0.6295, 0.8231, 0.5333], ["O", 0.3733, 0.7609, 0.9294], ["O", 0.0306, 0.5084, 0.4315], ["Zr", 0.1292, 0.3886, 0.775], ["Zr", 0.826, 0.3108, 0.0996], ["Zr", 0.5986, 0.7187, 0.1236], ["Zr", 0.1154, 0.4892, 0.1168], ["O", 0.0735, 0.8407, 0.0571], ["O", 0.0359, 0.0359, 0.2411], ["Zr", 0.2544, 0.7771, 0.0958], ["Zr", 0.6024, 0.1538, 0.8332], ["O", 0.545, 0.0302, 0.4295], ["Zr", 0.6412, 0.5114, 0.3559], ["O", 0.7467, 0.143, 0.4722], ["Zr", 0.6529, 0.4997, 0.8273], ["O", 0.5889, 0.9608, 0.7898], ["O", 0.546, 0.0503, 0.1996], ["Zr", 0.8794, 0.0574, 0.3428], ["O", 0.7856, 0.1589, 0.2167], ["O", 0.597, 0.824, 0.2886], ["Zr", 0.5525, 0.427, 0.085], ["O", 0.6117, 0.322, 0.7763], ["O", 0.7698, 0.1483, 0.7306], ["O", 0.104, 0.8776, 0.4836], ["O", 0.7371, 0.4699, 0.6726], ["O", 0.3485, 0.9249, 0.4727], ["O", 0.2607, 0.441, 0.2318], ["Zr", 0.6941, 0.0154, 0.0957], ["O", 0.2265, 0.614, 0.0111], ["O", 0.9318, 0.7417, 0.2982], ["O", 0.308, 0.9665, 0.7412], ["Zr", 0.4378, 0.9336, 0.2951], ["Zr", 0.5655, 0.6678, 0.6085], ["Er", 0.8999, 0.5352, 0.5953], ["O", 0.4366, 0.1199, 0.9104], ["O", 0.7337, 0.6171, 0.4736], ["O", 0.9892, 0.6103, 0.0476], ["O", 0.9159, 0.7736, 0.8121], ["O", 0.6776, 0.6822, 0.7642], ["O", 0.551, 0.1414, 0.6313], ["Zr", 0.3762, 0.5873, 0.8703]]}, "structure_after_r2scan": {"lattice_angstrom": [[11.239, 0.08, 0.096], [0.08, 11.247, -0.078], [0.096, -0.078, 10.738]], "sites_fractional": [["O", 0.667, 0.3669, 0.2312], ["Zr", 0.1576, 0.0351, 0.3857], ["Zr", 0.2715, 0.8166, 0.6014], ["Zr", 0.1476, 0.0228, 0.0815], ["O", 0.1737, 0.6633, 0.2367], ["O", 0.8207, 0.9799, 0.9418], ["O", 0.2403, 0.5411, 0.7743], ["Zr", 0.7537, 0.7682, 0.387], ["Zr", 0.4215, 0.9231, 0.8673], ["Zr", 0.7384, 0.2933, 0.6085], ["O", 0.5949, 0.8779, 0.011], ["O", 0.9138, 0.2285, 0.9919], ["Zr", 0.0718, 0.7044, 0.3982], ["Zr", 0.9108, 0.1179, 0.8473], ["O", 0.1667, 0.3854, 0.9841], ["O", 0.4178, 0.7598, 0.6954], ["O", 0.5005, 0.5305, 0.2264], ["O", 0.5109, 0.539, 0.7387], ["Zr", 0.4037, 0.1123, 0.5226], ["O", 0.335, 0.0862, 0.3345], ["Zr", 0.9226, 0.7764, 0.104], ["Er", 0.0818, 0.6584, 0.8646], ["O", 0.1375, 0.3707, 0.5593], ["O", 0.2401, 0.6808, 0.4816], ["O", 0.156, 0.2238, 0.3325], ["O", 0.4199, 0.4161, 0.9435], ["O", 0.2413, 0.1755, 0.1062], ["Zr", 0.7411, 0.8324, 0.855], ["O", 0.4913, 0.5923, 0.4631], ["Zr", 0.3173, 0.2618, 0.2698], ["O", 0.9736, 0.3837, 0.2087], ["O", 0.4317, 0.2627, 0.4175], ["Zr", 0.6775, 0.9983, 0.583], ["O", 0.7201, 0.4183, 0.9989], ["O", 0.0914, 0.0669, 0.915], ["O", 0.2223, 0.1088, 0.5552], ["O", 0.7973, 0.9046, 0.6906], ["Zr", 0.9707, 0.8526, 0.66], ["O", 0.8148, 0.929, 0.4497], ["O", 0.635, 0.3615, 0.4787], ["O", 0.7111, 0.6322, 0.25], ["O", 0.8815, 0.3563, 0.5045], ["Zr", 0.0381, 0.3402, 0.4108], ["O", 0.0074, 0.5225, 0.7494], ["O", 0.7661, 0.7339, 0.0254], ["O", 0.8211, 0.9269, 0.1911], ["Er", 0.3405, 0.5963, 0.3291], ["O", 0.1337, 0.7851, 0.7214], ["O", 0.4413, 0.2852, 0.1302], ["Er", 0.6126, 0.203, 0.3392], ["O", 0.414, 0.7542, 0.2067], ["O", 0.9947, 0.1338, 0.4431], ["Zr", 0.1632, 0.1048, 0.7358], ["O", 0.2372, 0.9139, 0.2406], ["O", 0.2613, 0.2524, 0.7841], ["O", 0.9289, 0.7248, 0.5313], ["O", 0.303, 0.9451, 0.0154], ["O", 0.6713, 0.1688, 0.9942], ["O", 0.0269, 0.2422, 0.7592], ["Zr", 0.3166, 0.2686, 0.9654], ["O", 0.0063, 0.0224, 0.7009], ["O", 0.5572, 0.5873, 0.9908], ["O", 0.6295, 0.8231, 0.536], ["O", 0.3871, 0.7561, 0.9379], ["O", 0.0292, 0.5331, 0.4181], ["Zr", 0.132, 0.3914, 0.7392], ["Zr", 0.8291, 0.3176, 0.118], ["Zr", 0.6009, 0.7175, 0.1254], ["Zr", 0.1176, 0.4948, 0.1242], ["O", 0.0877, 0.8349, 0.0433], ["O", 0.0361, 0.0268, 0.2339], ["Zr", 0.2639, 0.777, 0.0957], ["Zr", 0.5917, 0.1588, 0.8293], ["O", 0.5468, 0.029, 0.4337], ["Zr", 0.6285, 0.5059, 0.3684], ["O", 0.7444, 0.1452, 0.4743], ["Zr", 0.6641, 0.4965, 0.8312], ["O", 0.5914, 0.9604, 0.7841], ["O", 0.5464, 0.056, 0.2023], ["Zr", 0.8772, 0.0564, 0.3381], ["O", 0.7818, 0.1626, 0.2189], ["O", 0.6115, 0.8336, 0.2817], ["Zr", 0.5501, 0.4206, 0.0873], ["O", 0.614, 0.3256, 0.7749], ["O", 0.7662, 0.1436, 0.7274], ["O", 0.1032, 0.8813, 0.4904], ["O", 0.7822, 0.4486, 0.703], ["O", 0.3602, 0.9171, 0.4756], ["O", 0.2474, 0.436, 0.2565], ["Zr", 0.693, 0.0179, 0.0949], ["O", 0.2329, 0.6118, 0.0109], ["O", 0.9282, 0.7452, 0.2862], ["O", 0.3025, 0.9716, 0.7367], ["Zr", 0.4444, 0.9323, 0.2975], ["Zr", 0.5629, 0.6756, 0.6167], ["Er", 0.9005, 0.5411, 0.5829], ["O", 0.4299, 0.12, 0.9019], ["O", 0.7242, 0.609, 0.4922], ["O", 0.9936, 0.609, 0.0519], ["O", 0.9217, 0.7717, 0.8292], ["O", 0.686, 0.6774, 0.7642], ["O", 0.5445, 0.1377, 0.6365], ["Zr", 0.3807, 0.5838, 0.8693]]}, "run_times": ["r²SCAN and HSE06 on the channel's crystal in our DFT code (8 atoms): 8 s on 16 vCPUs (Intel Xeon).", "melt, quench and vibrations of the glass with PET-MAD, 6 runs (103 atoms): 2,285 to 2,476 s each on 4 vCPUs (AMD EPYC).", "r²SCAN relaxation of the glass in our DFT code, 6 runs (103 atoms): 302 to 1,000 s each on 16 vCPUs (AMD EPYC, Intel Xeon).", "levels of the glass in our DFT code, once with HSE06 and twice with dielectric-dependent PBE0, 6 runs (103 atoms): 288 to 442 s each on 16 vCPUs (AMD EPYC, Intel Xeon).", "melt and quench of the insulator on the channel with PET-MAD, 10 runs (283 atoms): 792 to 1,653 s each on 16 vCPUs (AMD EPYC, Intel Xeon).", "r²SCAN relaxation of the stack in our DFT code, 10 runs (379 atoms): 238 to 551 s each on 16 vCPUs (AMD EPYC)."]}